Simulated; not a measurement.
{"formula": "C8H8Cl2N4", "space_group": "P-1", "property": "electric field gradients and quadrupole couplings", "method": {"name": "r²SCAN+rVV10", "program": "dft", "known_error": "In our tests on 74 crystals, 83 quadrupole couplings of various elements lay typically 10% from the measured ones, and within 25% four times in five, though small ones can be far off."}, "notes": ["The gradients are for atoms at rest. Vzz is the tensor's principal value of largest size. A coupling is the size of eQVzz/h, for the isotope's tabulated quadrupole moment Q (Stone, IAEA, INDC(NDS)-0833, 2021). A site's number counts its element's sites in the structure's order.", "Our tests had no ²H, and no ¹⁴N in a molecule. Where water or a CH₃, NH₃ or NH₄ group turns, a measured coupling is an average, and can be far smaller.", "The remaining notes are on the crystal's structure and ground state.", "In a crystal of molecules, the gap in r²SCAN+rVV10 was typically 35 to 45% narrower than by G₀W₀ in our tests."], "values": {"sites": {"C1": {"Vzz_1e21_V_per_m2": 1.03, "asymmetry": 0.35}, "C2": {"Vzz_1e21_V_per_m2": -1.76, "asymmetry": 0.59}, "C3": {"Vzz_1e21_V_per_m2": 1.92, "asymmetry": 0.21}, "C4": {"Vzz_1e21_V_per_m2": -2.97, "asymmetry": 0.54}, "C5": {"Vzz_1e21_V_per_m2": -1.82, "asymmetry": 0.46}, "C6": {"Vzz_1e21_V_per_m2": 4.06, "asymmetry": 0.12}, "C7": {"Vzz_1e21_V_per_m2": -2.35, "asymmetry": 0.33}, "C8": {"Vzz_1e21_V_per_m2": 0.93, "asymmetry": 0.2}, "H1": {"Vzz_1e21_V_per_m2": 2.76, "asymmetry": 0.05, "isotope": "2H", "quadrupole_coupling_size_MHz": 0.191, "highest_NQR_line_MHz": 0.145}, "H2": {"Vzz_1e21_V_per_m2": 2.83, "asymmetry": 0.05, "isotope": "2H", "quadrupole_coupling_size_MHz": 0.195, "highest_NQR_line_MHz": 0.149}, "H3": {"Vzz_1e21_V_per_m2": 2.76, "asymmetry": 0.03, "isotope": "2H", "quadrupole_coupling_size_MHz": 0.191, "highest_NQR_line_MHz": 0.145}, "H4": {"Vzz_1e21_V_per_m2": 2.78, "asymmetry": 0.03, "isotope": "2H", "quadrupole_coupling_size_MHz": 0.192, "highest_NQR_line_MHz": 0.146}, "H5": {"Vzz_1e21_V_per_m2": 2.76, "asymmetry": 0.08, "isotope": "2H", "quadrupole_coupling_size_MHz": 0.19, "highest_NQR_line_MHz": 0.147}, "H6": {"Vzz_1e21_V_per_m2": 2.79, "asymmetry": 0.03, "isotope": "2H", "quadrupole_coupling_size_MHz": 0.193, "highest_NQR_line_MHz": 0.146}, "H7": {"Vzz_1e21_V_per_m2": 2.67, "asymmetry": 0.06, "isotope": "2H", "quadrupole_coupling_size_MHz": 0.184, "highest_NQR_line_MHz": 0.141}, "H8": {"Vzz_1e21_V_per_m2": 2.68, "asymmetry": 0.03, "isotope": "2H", "quadrupole_coupling_size_MHz": 0.185, "highest_NQR_line_MHz": 0.14}, "N1": {"Vzz_1e21_V_per_m2": -8.55, "asymmetry": 0.01, "isotope": "14N", "quadrupole_coupling_size_MHz": 4.23, "highest_NQR_line_MHz": 3.18}, "N2": {"Vzz_1e21_V_per_m2": -7.5, "asymmetry": 0.18, "isotope": "14N", "quadrupole_coupling_size_MHz": 3.71, "highest_NQR_line_MHz": 2.95}, "N3": {"Vzz_1e21_V_per_m2": -8.34, "asymmetry": 0.22, "isotope": "14N", "quadrupole_coupling_size_MHz": 4.12, "highest_NQR_line_MHz": 3.32}, "N4": {"Vzz_1e21_V_per_m2": -5.6, "asymmetry": 0.27, "isotope": "14N", "quadrupole_coupling_size_MHz": 2.77, "highest_NQR_line_MHz": 2.26}, "Cl1": {"Vzz_1e21_V_per_m2": 35.0, "asymmetry": 0.2, "Vzz_axis": "towards a neighbouring C", "isotope": "35Cl", "quadrupole_coupling_size_MHz": 69.1, "highest_NQR_line_MHz": 34.8}, "Cl2": {"Vzz_1e21_V_per_m2": 35.4, "asymmetry": 0.2, "Vzz_axis": "towards a neighbouring C", "isotope": "35Cl", "quadrupole_coupling_size_MHz": 69.9, "highest_NQR_line_MHz": 35.2}}}, "structure": {"cell": {"a": 6.913, "b": 8.217, "c": 8.906, "alpha": 70.1, "beta": 83.34, "gamma": 72.98}, "sites": [["C", "2i", 0.0663, 0.309, 0.4208], ["C", "2i", 0.2381, 0.0449, 0.9061], ["C", "2i", 0.2375, 0.2983, 0.9427], ["C", "2i", 0.2539, 0.4886, 0.0485], ["C", "2i", 0.2606, 0.2075, 0.1093], ["C", "2i", 0.2744, 0.313, 0.3453], ["C", "2i", 0.2761, 0.0253, 0.1617], ["C", "2i", 0.3457, 0.4615, 0.366], ["H", "2i", 0.0442, 0.5633, 0.6333], ["H", "2i", 0.0161, 0.2018, 0.4051], ["H", "2i", 0.0738, 0.2853, 0.5483], ["H", "2i", 0.2377, 0.5923, 0.317], ["H", "2i", 0.2575, 0.6121, 0.0651], ["H", "2i", 0.355, 0.4368, 0.4936], ["H", "2i", 0.3836, 0.1837, 0.3981], ["H", "2i", 0.4939, 0.4665, 0.3096], ["N", "2i", 0.2237, 0.2171, 0.8385], ["N", "2i", 0.2346, 0.4733, 0.9081], ["N", "2i", 0.2644, 0.9436, 0.0593], ["N", "2i", 0.2706, 0.3344, 0.1739], ["Cl", "2i", 0.2267, 0.9262, 0.7797], ["Cl", "2i", 0.3147, 0.8939, 0.3588]], "relaxed_in": "r²SCAN+rVV10", "starting_structure": "a measured one from the Crystallography Open Database"}, "ground_state": {"method": "r²SCAN+rVV10", "program": "dft", "energy_above_hull_meV_per_atom": 302, "magnetic_order": "none"}, "notes_on_the_results": {"notes": ["By Löwdin's projections, Cl1's p orbital along the axis of Vzz holds 1.27 electrons, and the two across it 1.93 each on average; Cl2's p orbital along the axis of Vzz holds 1.26 electrons, and the two across it 1.91 each on average. These counts move charge from anions to cations, so they compare only between sites with like neighbours, and to about 0.03 electron. In our tests such counts followed large changes of a gradient, but not always those of about 10%."]}, "run_times": {"this_property": ["r²SCAN+rVV10 single point with electric field gradients (44 atoms, 96 k-points): 16 s on 16 vCPUs (AMD EPYC).", "r²SCAN+rVV10 single point (44 atoms, 96 k-points): 28 s on 16 vCPUs (AMD EPYC).", "Together these used 12 vCPU-minutes."]}}